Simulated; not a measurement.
{"formula": "Y2TeS", "space_group": "R3m", "property": "electric field gradients and quadrupole couplings", "method": {"name": "r²SCAN+rVV10", "program": "dft", "known_error": "In our tests on 74 crystals, 83 quadrupole couplings of various elements lay typically 10% from the measured ones, and within 25% four times in five, though small ones can be far off."}, "notes": ["The gradients are for atoms at rest. Vzz is the tensor's principal value of largest size. A coupling is the size of eQVzz/h, for the isotope's tabulated quadrupole moment Q (Stone, IAEA, INDC(NDS)-0833, 2021). A site's number counts its element's sites in the structure's order.", "Spin–orbit coupling is left out, which can move the gradients at and beside Te. In our tests it moved some heavy elements' by next to nothing, and Bi's in Bi₂Se₃ by over half."], "caution": "Some of these results are doubtful; see the notes after them.", "values": {"sites": {"Y1": {"Vzz_1e21_V_per_m2": -0.25, "asymmetry": 0.0}, "Y2": {"Vzz_1e21_V_per_m2": 0.53, "asymmetry": 0.0}, "Te": {"Vzz_1e21_V_per_m2": 6.1, "asymmetry": 0.0}, "S": {"Vzz_1e21_V_per_m2": -1.62, "asymmetry": 0.0, "Vzz_axis": "along c", "isotope": "33S", "quadrupole_coupling_size_MHz": 2.72, "highest_NQR_line_MHz": 1.36}}}, "structure": {"cell": {"a": 4.012, "c": 21.282}, "sites": [["Y", "3a", 0, 0, 0], ["Y", "3a", 0, 0, 0.1949], ["Te", "3a", 0, 0, 0.43], ["S", "3a", 0, 0, 0.6003]], "relaxed_in": "r²SCAN+rVV10", "starting_structure": "a calculated one from the Alexandria database"}, "ground_state": {"method": "r²SCAN+rVV10", "program": "dft", "energy_above_hull_meV_per_atom": 15, "magnetic_order": "none"}, "notes_on_the_results": {"notes": ["By Löwdin's projections, S's p orbital along the axis of Vzz holds 1.57 electrons, and the two across it 1.54 each on average. These counts move charge from anions to cations, so they compare only between sites with like neighbours, and to about 0.03 electron. In our tests an imbalance of under 0.2 electron followed the gradient poorly.", "At Y1, Y2 and Te, a coarser mesh of k-points may change the gradient by up to a quarter, or by 0.04 × 10²¹ V/m² where it is small.", "The remaining notes are on the crystal's structure and ground state.", "The crystal lies 15 meV per atom above another structure of this formula, one built by analogy with a form of Y₂CTe, in space group P6_3/mmc."]}, "run_times": {"this_property": ["r²SCAN+rVV10 single point with electric field gradients, 2 runs (4 atoms): 13 s (4,000 k-points) and 25 s (10,976 k-points) on 16 vCPUs (AMD EPYC).", "r²SCAN+rVV10 single point (4 atoms, 2,704 k-points): 42 s on 4 vCPUs (AMD EPYC).", "Together these used 13 vCPU-minutes."]}}